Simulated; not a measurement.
{"formula": "C2H10Cl4CuN2", "space_group": "P2_1/c", "property": "band gap", "method": {"name": "HSE06, without phonons or spin–orbit coupling", "program": "dft", "known_error": "In our tests on 44 magnetic insulators of 3d metals, HSE06 missed the measured gap, mostly an edge of absorption, by 0.7 eV on average, and was usually too wide."}, "notes": ["Whether the gap is direct is judged in the zone of the magnetic cell, which is twice as large as the crystal's primitive cell and folds its bands.", "Excitations within a partly filled d shell can absorb light far below this gap.", "The remaining notes are on the crystal's structure and ground state.", "r²SCAN binds monovalent Cu in halides too weakly against divalent Cu and the metal, by 0.3 to 0.5 eV for each Cu atom in our tests against measurement. So it makes the real CuCl, CuBr and CuI unstable, and halides with less Cu too stable.", "r²SCAN+rVV10 can choose the wrong magnetic order, or give one to a crystal that really has none."], "structure": {"cell": {"a": 8.064, "b": 7.324, "c": 7.003, "beta": 88.11}, "sites": [["N", "4e", 0.2677, 0.023, 0.5004], ["H", "4e", 0.1779, 0.5467, 0.9269], ["H", "4e", 0.2398, 0.0127, 0.6446], ["H", "4e", 0.2611, 0.1602, 0.4658], ["H", "4e", 0.4324, 0.6973, 0.9994], ["H", "4e", 0.4501, 0.5522, 0.7968], ["Cu", "2a", 0, 0, 0], ["C", "4e", 0.4335, 0.5553, 0.952], ["Cl", "4e", 0.0345, 0.7132, 0.7358], ["Cl", "4e", 0.2836, 0.0395, 0.9725]], "relaxed_in": "r²SCAN+rVV10", "starting_structure": "a calculated one from the Materials Project"}, "values": {"band_gap_eV": 2.74, "gap_type": "indirect", "least_direct_gap_eV": 2.85, "sizes_of_the_largest_moments_within_atomic_spheres_μB": {"Cu": 0.65}}, "ground_state": {"method": "r²SCAN+rVV10", "program": "dft", "energy_above_hull_meV_per_atom": 54, "band_gap_eV": 0.98, "magnetic_order": "antiferromagnetic"}, "run_times": {"this_property": ["HSE06 single point with band energies (76 atoms, 8 k-points, bands at 6 k-points, spin-polarised): 91 s on 32 vCPUs (AMD EPYC)."]}}